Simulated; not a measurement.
{"formula": "LaGaTe2", "space_group": "P2_1/m", "property": "point defect", "of": {"defect": "Ga vacancy"}, "method": {"name": "r²SCAN+rVV10 supercell at one k-point, searched from several starting structures in PBEsol, corrected for its size, and set against HSE06's band edges", "program": "VASP 6.6.1, with our DFT code for the band edges and the permittivity, and pydefect 0.10.1 for the correction"}, "notes": ["Charges from +3 to −1 were calculated, in a supercell of 48 atoms whose images lie 11.0 Å apart. There, at one mean-value k-point, away from Γ, VASP relaxed ten defect structures with PBEsol, and then, with r²SCAN+rVV10, the best at each charge that the defect held. A relaxation stops, often at its first step in the second functional, once it is predicted to gain under 4 meV more in the first or 8 meV in the second, and that gain is counted. One that runs out of steps may have up to 50 meV left. The size correction (after Kumagai and Oba) uses a static permittivity of 20 to 39 by axis.", "The remaining notes are on the crystal's structure and ground state.", "The gap in r²SCAN+rVV10 is typically 20 to 30% too narrow, by our tests."], "caution": "Some of these results are doubtful; see the notes after them.", "structure": {"cell": {"a": 6.293, "b": 4.503, "c": 8.839, "beta": 110.32}, "sites": [["La", "2e", 0.1359, 0.25, 0.2919], ["Ga", "2e", 0.2663, 0.25, 0.8125], ["Te", "2e", 0.7043, 0.25, 0.4207], ["Te", "2e", 0.7241, 0.25, 0.9306]], "relaxed_in": "r²SCAN+rVV10", "starting_structure": "a calculated one from the Alexandria database"}, "values": {"host_band_gap_eV": 1.52, "stable_charges": [0, -1], "transition_levels": [{"charges": "0/-1", "above_valence_band_eV": 0.01, "below_conduction_band_eV": 1.52, "kind": "shallow acceptor"}], "formation_energy_with_fermi_level_at_valence_band_top_eV": {"+3": 1.29, "0": 1.02, "-1": 1.03}, "formation_energy_with_fermi_level_in_mid_gap_eV": 0.27, "growth_for_these_energies": {"favours_the_defect": "most", "chemical_potentials_from_elements_at_0_K_eV": {"Ga": 0.0}, "in_equilibrium_with": ["the phases into which the crystal would decompose, in its place", "elemental Ga"]}}, "ground_state": {"method": "r²SCAN+rVV10", "program": "our DFT code", "energy_above_hull_meV_per_atom": 23, "magnetic_order": "none"}, "notes_on_the_results": {"notes": ["Aligned by the mean electrostatic potential, HSE06's valence-band top lies 0.10 eV below r²SCAN+rVV10's, and its conduction-band bottom 0.15 eV above r²SCAN+rVV10's, whose gap is 1.27 eV with the supercell's settings. These values leave out spin–orbit coupling, which narrows the ground state's gap by 0.06 eV. Unless it is said below, a deep level stays put while those edges move, so its depth changes by that edge's shift.", "The level (0/−1) is shallow: no deeper state of its hole was found by a search that began in PBEsol, and a hydrogen-like model with a calculated band mass of 0.3 free-electron masses binds it by under 0.01 eV. No positive state was found to be stable in the gap (though the crossing (+3/−1) lies only 0.06 eV inside the valence band).", "At a charge of −1, its 5 nearest Te (at first 2.70 to 3.18 Å away) move by under 0.05 Å on average, and its 2 nearest La (at first 3.27 Å away) move about 0.05 Å outwards.", "At a charge of +3 it or the atoms near it can rearrange, but the best such structure that was found misses being stable by 0.26 eV where it comes nearest: its 5 nearest Te (at first 2.70 to 3.18 Å away) move by up to 0.1 Å outwards and 0.2 Å inwards, and its 2 nearest La (at first 3.27 Å away) move about 0.15 Å outwards.", "These energies put the crystal 23 meV per atom above its competing phases of other formulas, which is within the functional's error, so it is taken as level with them, which narrows the chemical potentials' range or fixes them.", "Much of the conduction-band bottom lies on La, whose 4f levels r²SCAN+rVV10 misplaces, so the defect's levels are less sure than usual.", "With the Fermi level at the valence-band top, the formation energy is 1.56 eV at a charge of +2. By these runs that charge is never stable, and in a larger cell the defect may not keep it.", "With the Fermi level less than 0.49 eV below the conduction-band bottom its energy is below zero, so it would form until it had pushed the Fermi level back."], "on_the_method": {"known_error": "This sort of defect wasn't checked systematically, but donors' levels deeper than 0.1 eV were 0.4 eV from measured ones on average, and anion vacancies' 0.6 eV; formation energies were 0.5 eV off for Schottky and Frenkel pairs, nearly all in halides, and a like calculation of neutral oxygen vacancies was 0.8 eV off."}}, "run_times": {"this_property": ["Our DFT code, r²SCAN single point, 2 runs (8 atoms): 6 s (36 k-points) and 18 s (160 k-points) on 4 vCPUs (Intel Xeon).", "Our DFT code, r²SCAN single point with band energies, 4 runs (8 atoms, 36 k-points): from 8 s (bands at 20 k-points) to 18 s (bands at 110 k-points) on 4 vCPUs, summing to 52 s.", "Our DFT code, r²SCAN single point with band energies (8 atoms, 36 k-points, bands at 46 k-points): 5 s on 16 vCPUs (AMD EPYC).", "Our DFT code, HSE06 single point with band energies (8 atoms, 72 k-points, bands at 6 k-points): 4.0 min on 16 vCPUs (Intel Xeon).", "Our DFT code, r²SCAN single point with band energies (8 atoms, 96 k-points, bands at 4 k-points): 7 s on 4 vCPUs (AMD EPYC 9R45).", "Our DFT code, r²SCAN DFPT Γ-point phonons, permittivity and Born charges with their ground state (8 atoms, 96 k-points, 288-point k-mesh for the density and further k-points of its own for the field's response): 99 s on 16 vCPUs (AMD EPYC).", "pydefect, finite-size charge corrections, 11 runs: 2 to 3 s each on 4 vCPUs, summing to 26 s.", "Its runs, timed or not, include those on the perfect crystal, and any on an element, but not those behind its hull of competing phases."]}}